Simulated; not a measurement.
{"formula": "RbMnTe2", "space_group": "I-4m2", "property": "optical response and colour of a metal", "method": {"name": "r²SCAN+rVV10", "program": "dft", "known_error": "In our tests on 21 metals, its reflectance near 633 nm missed the measured one by 4 percentage points in the median, but by 19 to 28 in copper, TiN and AuAl₂, and in an earlier test by 38 in VN."}, "notes": ["The spectrum is that of independent particles, without local fields or spin–orbit coupling. The free electrons' damping isn't calculated, but taken as 0.1 eV. The transitions between bands are smeared by 0.1 eV, and their lifetimes, which would smooth peaks and dips, are left out.", "A reflectance is a flat surface's at normal incidence, and the colour is that of its mirror reflection in daylight. They and ε are means over polarisations. The film is free-standing and has that mean ε, and the sunlight is AM1.5G. The sphere is far smaller than the wavelength, and a value for a range is a mean over photon energy. The dip is the lowest clear local minimum from 390 to 750 nm, and its place is only rough.", "These are the figures of the magnetic order that is given, and can change much with that order. The plasma energy and colour can be far off if the moments are false.", "The lowest plasmon is taken as the first energy at which ε₁ rises through zero with an ε₂ under 2, or under 5 if that zero is sharp. The strongest peak of energy loss can lie far higher.", "The remaining notes are on the crystal's structure and ground state.", "A real form can lie above another if it is made at high pressure or temperature. DFT can also misrank two forms, as r²SCAN puts rutile above anatase, and hcp Co above bcc.", "r²SCAN+rVV10 can give a metal moments that are too large, or that the real one lacks, and can choose the wrong order."], "caution": "The crystal's structure or ground state is in some doubt; see the notes after the results.", "structure": {"cell": {"a": 4.304, "c": 14.893}, "sites": [["Rb", "2a", 0, 0, 0], ["Mn", "2c", 0, 0.5, 0.25], ["Te", "4e", 0, 0, 0.3542]], "relaxed_in": "r²SCAN+rVV10", "starting_structure": "a calculated one from the Materials Project"}, "values": {"unscreened_plasma_energy_of_free_electrons_eV": 2.27, "least_unscreened_plasma_energy_over_polarisations_eV": 1.59, "polarisation_of_plasmon_and_onset": "across c", "lowest_plasmon_eV": 1.43, "interband_onset_eV": null, "width_of_clear_window_above_plasmon_eV": 0.98, "reflectance_percent": {"450 nm": 23, "550 nm": 14, "633 nm": 8, "650 nm": 7}, "permittivity_at_633_nm": {"ε1": 3.0, "ε2": 0.33}, "dip_in_reflectance": {"wavelength_nm": 680, "reflectance_percent": 6}, "interband_ε2": {"0.5 eV": 23, "0.75 eV": 7.9, "1 eV": 3.5, "1.25 eV": 2.4, "1.5 eV": 1.6, "2 eV": 0.23, "3 eV": 2.8, "5 eV": 6.2}, "colour_CIELAB": {"L*": 43, "a*": -7, "b*": -16, "C*": 17}, "sunlight_absorbed_by_an_opaque_piece_percent": 72, "daylight_through_a_10_nm_film_percent": 91, "width_of_hyperbolic_range_eV": 0.0, "absorption_of_a_small_sphere_in_water_um2_per_um3": {"400 to 700 nm": 5.2, "700 to 1350 nm": 20}, "mean_interband_ε2_from_800_to_2500_nm": 6.0}, "ground_state": {"method": "r²SCAN+rVV10", "program": "dft", "energy_above_hull_meV_per_atom": 138, "magnetic_order": "ferromagnetic"}, "notes_on_the_results": {"notes": ["The free electrons' plasma energy is 2.27 eV (2.5 across c and 1.6 along c). The plasmon is given for light polarised across c, where the crystal conducts best. With the transitions between bands, the lowest plasmon lies at 1.43 eV, where that polarisation's ε₁ rises through zero and ε₂, with the free electrons' part, is 0.69. By axis, the lowest plasmons are: 1.43 eV across c and 1.70 eV (a zero at 0.35 eV is too damped) along c.", "Up to 8 eV, the mean ε₂ of the transitions between bands has local peaks of 6.2 at 5.0 eV and 6.3 at 6.2 eV. For light polarised across c, the ε₂ of the transitions between bands is already over 1 at 0.3 eV, the lowest energy that is looked at, so no onset is given. But it falls under 1 higher up. Counting only energies below 5 eV, it stays there longest from 1.29 eV, and that stretch ends at 2.41 eV. It stays under 1 from the plasmon up to 2.41 eV, which is a clear window of 0.98 eV.", "At 633 nm, depending on the polarisation, it reflects 9% across c and 4% along c, a contrast of 5 points.", "Between 0.5 and 5 eV, a small sphere of it in water absorbs with its most prominent peak at 1.17 eV, where its cross-section for each volume is 42 μm² per μm³ and ε is −2.9 + 2.1i for the polarisation that absorbs most. The sphere's plasmon needs ε₁ near −3.5 and a small ε₂.", "From 7.31 eV to 7.73 eV, ε₁ is negative for one polarisation and positive for another, and that is the widest of several such stretches. But to count as hyperbolic it has to be larger in size than ε₂ in both, and no such range is 0.05 eV wide. Within that stretch it comes nearest at 7.56 eV, where ε is −0.48 + 4.2i across c and 0.98 + 4.9i along c.", "The remaining notes are on the crystal's structure and ground state.", "Another structure of this formula, one from Alexandria in space group Pnma, lies 82 meV per atom below the crystal.", "The Mn ions lie on a symmetry axis and, by a rough count from the net moment, may have their d level partly filled, and no run started from a Jahn–Teller distortion that alternates from ion to ion. So r²SCAN+rVV10 could have missed a gap that needs such a distortion, or an order of the orbitals or charges."]}, "run_times": {"this_property": ["r²SCAN+rVV10 single point with independent-particle optics (4 atoms, 2,048 k-points, 43 empty bands, spin-polarised): 6.6 min on 16 vCPUs (AMD EPYC)."]}}